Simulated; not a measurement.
{"formula": "Ir3Zn2", "space_group": "R-3m", "property": "Bader charges", "method": {"name": "r²SCAN, with Bader's analysis of the density", "program": "our DFT code", "known_error": "In our tests on over 100 crystals, our DFT code's and VASP's mean charges of an element differed by 0.01 e in the median, and by about 0.3 e at most, in perchlorates, where our DFT code's match a calculation with all the electrons."}, "notes": ["Sites are numbered by element in the order of the structure's list, and are given only where an element's atoms differ by 0.05 e or more.", "A Bader charge is not an oxidation state: in a salt it's usually smaller, and in an alloy it also counts how the atoms share the space.", "Our own script averages the atoms' charges, and gives any maximum of the density on a bond between two like atoms of a non-metal or metalloid to those atoms.", "Electrons between the atoms, as in an electride, count as an atom's unless the density has a maximum there.", "The values leave out spin–orbit coupling."], "structure": {"cell": {"a": 2.746, "c": 31.96}, "sites": [["Ir", "3a", 0, 0, 0], ["Ir", "6c", 0, 0, 0.2008], ["Zn", "6c", 0, 0, 0.3995]], "relaxed_in": "r²SCAN", "starting_structure": "a calculated one from the Alexandria database"}, "values": {"mean_charges_e": {"Ir": -0.34, "Zn": 0.51}, "charges_of_unlike_sites_e": {"Ir1": -0.52, "Ir2": -0.25}, "mean_basin_volumes_Å3": {"Ir": 16.1, "Zn": 10.7}}, "ground_state": {"method": "r²SCAN", "program": "our DFT code", "energy_above_hull_meV_per_atom": 50, "magnetic_order": "none"}, "run_times": {"this_property": ["Our DFT code, r²SCAN single point with Bader charges (5 atoms, 1,568 k-points): 16 s on 4 vCPUs (AMD EPYC)."]}}